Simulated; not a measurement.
{"series": "Crystals of Al and Pd", "what_changes": "the composition, and with it the structure", "about": "These values are gathered from the members' own records, and the series may have further members that aren't given here. A pair of members is compared in the methods that have both. The methods disagree on it if two put it in opposite orders, each by more than any stated margin, and it's otherwise too close to tell if one is within that margin. Signs are counted likewise. A percentage is null where the mean size is within the margin. Agreement between methods doesn't show that they're right.", "quantities": [{"quantity": "the static energy of formation from the elements, in eV an atom", "methods_and_checks": ["Plane-wave PAW DFT, with no Hubbard U or spin–orbit coupling. rev-vdW-DF2 made the structures, and the other functionals are single points on those. Each energy had a search for lower electronic states, and is extrapolated to no smearing. optB88-vdW is close kin to rev-vdW-DF2, so their agreement shows little, and RPBE has no dispersion, which leaves layered and molecular crystals strained or unbound. Against 26 measured enthalpies of formation of silicides and aluminides, the mean absolute error was 0.032 eV an atom (5.9% of the mean size) in rev-vdW-DF2, 0.046 (8.6%) in r²SCAN+rVV10, 0.049 (9.1%) in optB88-vdW and 0.026 (4.8%) in RPBE. In rev-vdW-DF2, 226 differences between them of over 0.1 eV an atom (0.29 on average) were 15% off, and 100% had the right sign. So rev-vdW-DF2 met our pass mark (0.07 eV an atom and 15%, with differences under 50% off and 85% right in sign). Other solids weren't checked."], "members": [{"member": "Pd8Al21 in I4_1/a (88)", "rev-vdW-DF2": -0.555, "r²SCAN+rVV10": -0.55, "optB88-vdW": -0.562, "RPBE": -0.535}, {"member": "PdAl2 in Fm-3m (225)", "rev-vdW-DF2": -0.629, "r²SCAN+rVV10": -0.613, "optB88-vdW": -0.669, "RPBE": -0.598}, {"member": "Pd2Al3 in P-3m1 (164)", "rev-vdW-DF2": -0.774, "r²SCAN+rVV10": -0.791, "optB88-vdW": -0.788, "RPBE": -0.751}, {"member": "PdAl in P2_13 (198)", "rev-vdW-DF2": -0.907, "r²SCAN+rVV10": -0.921, "optB88-vdW": -0.901, "RPBE": -0.885}, {"member": "Pd5Al3 in Pbam (55)", "rev-vdW-DF2": -0.846, "r²SCAN+rVV10": -0.849, "optB88-vdW": -0.841, "RPBE": -0.826}, {"member": "Pd2Al in Pnma (62)", "rev-vdW-DF2": -0.826, "r²SCAN+rVV10": -0.823, "optB88-vdW": -0.825, "RPBE": -0.806}, {"member": "Pd5Al in Pnma (62)", "rev-vdW-DF2": -0.46, "r²SCAN+rVV10": -0.457, "optB88-vdW": -0.462, "RPBE": -0.45}], "agreement": {"margin": 0.01, "all methods": {"on_each_member's_sign": {"agree": 7, "disagree": 0}, "on_each_pair's_order": {"agree": 21, "disagree": 0}}, "r²SCAN+rVV10 against rev-vdW-DF2": {"on_each_member's_sign": {"agree": 7, "disagree": 0}, "on_each_pair's_order": {"agree": 21, "disagree": 0}, "mean_difference": -0.001, "mean_absolute_difference_as_percent_of_the_mean_size": 1.2, "mean_absolute_difference_in_changes_between_members_as_percent_of_their_mean_size": 6.7}, "optB88-vdW against rev-vdW-DF2": {"on_each_member's_sign": {"agree": 7, "disagree": 0}, "on_each_pair's_order": {"agree": 21, "disagree": 0}, "mean_difference": -0.00729, "mean_absolute_difference_as_percent_of_the_mean_size": 1.5, "mean_absolute_difference_in_changes_between_members_as_percent_of_their_mean_size": 8.7}, "RPBE against rev-vdW-DF2": {"on_each_member's_sign": {"agree": 7, "disagree": 0}, "on_each_pair's_order": {"agree": 21, "disagree": 0}, "mean_difference": 0.0209, "mean_absolute_difference_as_percent_of_the_mean_size": 2.9, "mean_absolute_difference_in_changes_between_members_as_percent_of_their_mean_size": 3.3}}}]}